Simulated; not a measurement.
{"formula": "CrVW2O8", "space_group": "Cmmm", "property": "refractive index and optical absorption", "method": {"name": "r²SCAN+U by independent particles, moved to HSE06's gap, without excitons, local fields, phonons or spin–orbit coupling", "program": "dft", "known_error": "We have no test on magnets, and in our tests on 54 other crystals with direct gaps over 1.2 eV, it missed the refractive index measured below the gap by 3% on average."}, "notes": ["Those differ slightly, which adds to the error of any difference between the runs, and can by itself fail a check.", "In a magnet one shift for all transitions is crude, and those within an ion's own shell, which colour many such crystals, are missing. If p, d or f levels of W form a band edge, spin–orbit coupling mixes them, which can brighten a weak or forbidden transition, though not one that parity forbids, and can shrink the spread between polarisations.", "Spin–orbit coupling, which is left out, may change the gap and this spectrum.", "The onsets share the error of HSE06's gap. In our tests on 44 magnetic insulators of 3d metals, HSE06 missed the measured gap, mostly an edge of absorption, by 0.7 eV on average, and was usually too wide.", "The remaining notes are on the crystal's structure and ground state.", "The gap in r²SCAN+U may be too narrow, but a U on Mo or W can also open a gap in a crystal that is really a metal.", "The magnetic orders were compared without spin–orbit coupling, which is strong on W, and can change which is lowest.", "r²SCAN+U can choose the wrong magnetic order, or give one to a crystal that really has none."], "caution": "Some of these results are doubtful; see the notes after them.", "structure": {"cell": {"a": 6.386, "b": 6.486, "c": 6.259}, "sites": [["Cr", "2a", 0, 0, 0], ["V", "2d", 0, 0, 0.5], ["W", "4l", 0, 0.5, 0.2485], ["O", "4i", 0, 0.3052, 0], ["O", "4j", 0, 0.3051, 0.5], ["O", "8o", 0.2013, 0, 0.2466]], "relaxed_in": "r²SCAN+U (U = 1 eV on Cr, 1 eV on V and 3 eV on W)", "starting_structure": "a calculated one, made by putting other elements into a structure from the Materials Project or the Crystallography Open Database and relaxing it with the learned potential PET-OMat"}, "values": {"refractive_index_at_long_wavelengths": 2.5, "electronic_permittivity": 6.27, "refractive_index_at_589_nm": 2.9, "refractive_index_at_589_nm_by_polarisation": {"along a": 3.36, "along b": 2.59, "along c": 2.69}, "birefringence_at_long_wavelengths": 0.317, "birefringence_at_589_nm": 0.761, "abbe_number": null, "onset_of_direct_absorption_at_1_per_μm_eV": 1.96, "onset_above_band_gap_eV": 1.15, "onset_of_direct_absorption_at_10_per_μm_eV": 2.4, "direct_absorption_at_589_nm_per_μm": 2.4, "efficiency_of_an_ideal_solar_cell_0.5_μm_thick_by_direct_absorption_percent": 11.5}, "ground_state": {"method": "r²SCAN+U", "program": "dft", "energy_above_hull_meV_per_atom": 0, "magnetic_order": "ferromagnetic"}, "notes_on_the_results": {"notes": ["Every transition is moved up by 0.28 eV, which makes the least direct gap 0.98 eV, as in HSE06. The band gap in HSE06 is 0.81 eV, and without phonons nothing is absorbed between the two.", "The transition across r²SCAN+U's least direct gap, at Γ, is forbidden or nearly so: its Kane energy 2|p|²/m is under 0.01 eV. The first transition at that point whose mean Kane energy is 1 eV or more lies 2.34 eV higher.", "Direct absorption that is under 1 per μm, but can still matter in a thick piece, begins at the least direct gap of 0.98 eV.", "Some polarisation reaches 1 per μm at 1.19 eV, but from 1.31 to 1.71 eV none does, and only at 2.17 eV do they all. By axis, it is first reached at 1.19 eV along a, 2.17 eV along b and 2.06 eV along c. In between, the strongest absorption falls back to 0.41 per μm, at 1.49 eV.", "Up to 8 eV, the mean ε₂, smoothed, has peaks of 3.0 at 2.8 eV and 7.4 at 5.1 eV.", "Light of 589 nm lies above the direct gap, so the index there is the real part of a complex one, which we haven't tested and which can change fast with the wavelength. The mean index rises by 0.0514 from 656 to 486 nm, for an Abbe number of 37.0, which doesn't count, since the crystal absorbs at or near those wavelengths.", "Sunlight (AM1.5G) offers 54.0 mA/cm² above the band gap of 0.81 eV, of which a film 500 nm thick on a mirror, with no reflection at its front, absorbs 24.7 by direct transitions. With only the radiative loss of a perfect absorber with that gap, a film's efficiency would be 11.5%.", "A weaker band lies below the main absorption, and the onset at 1 per μm may be either's.", "HSE06 can hold up moments and open a false gap in a compound of a 4d or 5d metal that is really a metal, as many ruthenates and molybdates are.", "The remaining notes are on the crystal's structure and ground state.", "The gap depends on the magnetic order: on the k-points of the final runs in r²SCAN+U, an order with opposed spins at +9.7 meV per Cr or V or W atom has a gap about 0.3 eV wider than the given order's.", "A U works against bonds between atoms of Mo or W, and favours moments in their place: in our tests with r²SCAN, it removed the pairs of MoO₂'s measured structure, and took the real La₂Mo₂O₇ from 9 to 67 meV per atom above the hull. Here such atoms have moments and lie near enough to bond, so those moments, the structure and any gap may be false, and the crystal may seem more stable than it is."]}, "run_times": {"this_property": ["HSE06 single point with band energies (12 atoms, 64 k-points, bands at 3 k-points, spin-polarised): 41 s on 16 vCPUs (AMD EPYC).", "PBEsol+U single point, 2 runs (12 atoms, 32 k-points, spin-polarised): 5 to 6 s each on 4 vCPUs (AMD EPYC).", "PBEsol+U search for the lowest filling of the orbitals (12 atoms, 32 k-points, spin-polarised, light settings): 32 s on 4 vCPUs (AMD EPYC).", "HSE06 single point with band energies (12 atoms, 64 k-points, bands at 3 k-points, spin-polarised): 75 s on 16 vCPUs (AMD EPYC).", "r²SCAN+U single point with independent-particle optics, 2 runs (12 atoms, 288 k-points, spin-polarised): 69 s (1 k-point for the optics, 36 empty bands) and 25 min (52 empty bands) on 4 vCPUs.", "Together these used 2.3 vCPU-hours."]}}